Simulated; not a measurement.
{"material": "amorphous SiO₂/largely crystalline HfO₂ with an oxide layer of 75% Ce and 25% V", "family": "dipole layers between amorphous silica and largely crystalline hafnia", "design": {"dopant": "V", "codopant": "Ce", "share": 75}, "added_cations_1e14_per_cm2": {"Ce": 5.44, "V": 1.81}, "method": "Learned potentials made this structure. NEP89 quenched the two films, and PET-MAD relaxed them, and then, with every mass set to 25 u, melted the middle of the stack at 5000 K, held it at 3200 K for 4.5 ps, cooled it to 1400 K in 9 ps and then to 100 K, and relaxed it. r²SCAN at 500 eV (PAW, Γ point, dipole correction) then relaxed it for up to 12 steps, towards 0.12 eV/Å. Atoms tagged 0 stayed where the potentials put them, and those tagged 2 moved as one body. The undoped stacks' and crystalline oxides' values were calculated beforehand in the DFT code, with the same PAW files. A threshold shift is the vacuum step of a blank, which is the same stack with a layer of HfO₂, less this stack's.", "check_against_measurements": "This method missed its check: for six elements, differences between mean shifts were 0.32 V off, where 0.25 was allowed and predicting no change gives 0.44. That supports a large change's direction, and not its size. The other quantities are unchecked. No measured shift was compared for Ce. No measured shift was compared for V.", "limits": "There is no silicon channel, gate metal or fixed charge, and the layer was put at the interface by hand. The potentials have no explicit long-range electrostatics. PET-MAD's energies favour large dipoles more than r²SCAN's do, so it probably exaggerates differences between layers. The slab's free faces can set its gap. The melt's height is fixed by an assumed volume for each oxide, which the added thickness mostly repeats.", "note": "This is one small glass. Its step scatters from glass to glass by 0.6 to 1.2 V, depending on the layer, so only the mean of many is a prediction. A state's shares are as the DFT code divides it among the atoms, and another division would give other shares.", "zero_of_the_shifts": "The blank only adds HfO₂ to HfO₂, which should shift nothing, yet its vacuum step lies 0.26 ± 0.05 V from that of the stack with no layer, for an unknown cause. So the zero of these shifts is unsure by about that much, and those from the blank were mostly more negative than the measured ones.", "threshold_shift_of_all_cells_V": {"mean": -0.461, "standard_error": 0.061, "cells": 122, "mean_from_the_stack_with_no_layer": -0.198}, "r2SCAN": {"vacuum_step_hafnia_less_silica_eV": 0.272, "slab_gap_eV": 1.024, "highest_filled_state_shares": {"O": 0.94, "Si": 0.0, "Hf": 0.03, "Ce": 0.03, "V": 0.0}, "lowest_empty_state_shares": {"O": 0.03, "Si": 0.0, "Hf": 0.0, "Ce": 0.97, "V": 0.0}, "threshold_shift_V": -1.889, "largest_force_left_eV_per_angstrom": 0.109, "dopants": {"Ce": {"effective_coordination_number": 4.65, "oxygen_bond_angstrom": 2.213, "share_of_its_oxygens_on_Si": 0.44, "share_of_its_oxygens_on_Hf": 0.44}, "V": {"effective_coordination_number": 4.11, "oxygen_bond_angstrom": 1.762, "share_of_its_oxygens_on_Si": 0.1, "share_of_its_oxygens_on_Hf": 0.6}}, "Si_O_Si_bridges": 41, "oxygens_on_one_Si": 13, "O_O_bonds": 0}, "structure_from_the_learned_potentials": {"cell_angstrom": [10.5, 10.5, 29.0], "elements": "O O O O Si O Si O O O O O Si O O Si Si Si O Si Si O O O Si O Si O O Si O O O Si O O O O O Si Si O O Si O O O O O Si Si O O O O O O Si Si O Si O O O Si Si O O Si O O Si O O Hf Hf O O O O O O O O O Hf Hf O Hf O Hf Hf Hf Hf O O Hf O Hf O O O O O O O O Hf Hf O Hf Hf Hf O O O Hf O O O O O O Hf O Hf O O O O O O Hf Hf O O O Hf O O O O Hf Hf Ce O O O O O O O O Ce O O Ce O O O V O Ce O Ce V Ce O O", "tags": "1011000011011110101110010000111011011111000100010111010000001110010100101121121211222112121112222122121112122222112222212112111112122121111222121111111111111111111111111", "positions_angstrom": [[5.296, 7.055, 14.06], [8.443, 6.073, 7.567], [7.043, 8.918, 15.805], [5.33, 0.918, 11.52], [9.724, 2.888, 8.048], [2.887, 0.908, 7.753], [4.263, 3.494, 6.721], [10.034, 6.24, 5.557], [0.742, 8.698, 9.921], [3.47, 2.911, 12.143], [4.219, 4.968, 6.054], [9.662, 6.515, 10.018], [3.715, 1.668, 8.878], [6.323, 3.767, 11.992], [4.431, 6.154, 10.528], [7.697, 0.242, 5.578], [1.902, 3.344, 12.461], [8.454, 5.959, 5.934], [6.228, 1.04, 15.739], [1.277, 6.186, 13.234], [9.377, 0.204, 13.133], [3.634, 6.554, 7.916], [2.22, 6.694, 5.751], [0.953, 2.928, 11.19], [1.938, 1.7, 6.666], [7.77, 4.581, 5.344], [6.352, 8.117, 5.838], [4.83, 7.526, 5.693], [7.621, 4.787, 9.748], [6.176, 0.867, 10.08], [9.905, 0.814, 11.699], [3.028, 2.708, 5.965], [8.915, 8.794, 8.672], [8.898, 5.48, 9.012], [8.655, 2.882, 6.861], [9.618, 1.945, 9.375], [7.67, 3.806, 14.775], [3.143, 0.532, 13.086], [3.068, 1.278, 10.303], [10.003, 2.229, 10.95], [7.491, 9.409, 8.221], [9.236, 10.458, 5.134], [0.541, 7.594, 7.652], [3.717, 1.301, 11.823], [6.641, 9.567, 5.106], [3.904, 3.24, 8.313], [10.012, 4.357, 8.683], [6.909, 9.978, 9.657], [6.643, 8.289, 7.42], [3.355, 6.295, 9.453], [7.451, 3.58, 10.852], [3.813, 6.328, 16.218], [7.672, 0.173, 7.212], [8.845, 9.179, 12.921], [0.144, 10.117, 7.419], [0.609, 8.67, 5.251], [5.844, 3.1, 6.55], [0.024, 8.908, 8.5], [0.727, 7.261, 6.052], [7.322, 1.73, 5.026], [0.588, 7.151, 10.455], [4.672, 9.196, 16.397], [1.814, 6.279, 9.798], [1.306, 0.767, 5.494], [0.179, 10.134, 5.789], [7.515, 4.972, 15.88], [0.671, 2.4, 7.467], [7.085, 2.191, 10.076], [3.73, 6.478, 6.318], [7.495, 7.1, 5.292], [5.176, 1.034, 8.834], [7.357, 3.101, 5.932], [8.058, 4.254, 19.327], [2.36, 1.979, 19.95], [7.527, 7.226, 23.546], [1.59, 3.933, 19.817], [6.068, 5.212, 16.597], [8.675, 1.977, 23.974], [2.098, 4.978, 12.467], [9.001, 3.728, 22.161], [2.995, 3.797, 18.266], [10.363, 9.018, 20.376], [3.424, 5.473, 23.971], [1.027, 3.724, 21.968], [0.988, 8.976, 23.926], [1.226, 0.229, 19.82], [3.738, 1.874, 18.402], [8.676, 8.975, 23.974], [6.252, 3.588, 19.745], [6.276, 3.729, 21.961], [3.781, 9.014, 18.5], [5.652, 7.259, 16.061], [1.392, 7.268, 19.834], [7.527, 3.726, 23.547], [3.43, 8.98, 23.97], [6.234, 8.978, 23.915], [4.866, 8.979, 22.441], [2.538, 0.163, 18.164], [10.118, 8.977, 22.452], [3.43, 1.977, 23.97], [7.906, 7.045, 18.624], [3.746, 3.726, 22.153], [7.62, 9.018, 20.223], [0.693, 7.195, 12.042], [5.322, 7.585, 18.143], [3.751, 7.227, 22.161], [0.249, 4.008, 18.27], [4.866, 1.978, 22.44], [7.53, 0.225, 23.547], [0.986, 1.978, 23.929], [10.118, 1.978, 22.453], [2.28, 3.725, 23.551], [6.462, 0.193, 19.844], [10.353, 1.968, 20.227], [8.999, 7.23, 22.156], [6.23, 5.477, 23.918], [2.28, 7.226, 23.552], [6.277, 7.225, 21.959], [1.029, 7.229, 21.967], [5.513, 5.454, 20.236], [3.75, 0.229, 22.154], [2.478, 5.655, 20.111], [5.149, 0.218, 18.281], [2.285, 0.226, 23.552], [2.461, 7.601, 17.969], [6.313, 7.29, 19.832], [7.67, 6.497, 15.322], [10.416, 5.523, 20.344], [5.056, 1.902, 20.295], [0.982, 5.481, 23.919], [3.449, 2.024, 16.305], [8.672, 5.479, 23.97], [4.864, 5.476, 22.443], [4.102, 4.194, 16.484], [6.234, 1.979, 23.914], [5.047, 8.963, 20.266], [2.334, 6.936, 14.139], [9.35, 5.567, 18.619], [7.575, 1.83, 19.697], [9.003, 0.226, 22.161], [1.028, 0.226, 21.972], [6.278, 0.226, 21.961], [9.059, 8.894, 18.822], [10.114, 5.48, 22.446], [9.308, 2.116, 18.361], [7.573, 10.243, 17.969], [8.911, 3.316, 11.513], [10.37, 7.366, 18.452], [0.743, 6.557, 16.22], [2.269, 4.392, 15.677], [1.959, 8.996, 15.746], [2.422, 9.02, 20.106], [8.789, 4.659, 16.825], [8.551, 7.154, 13.365], [0.117, 0.179, 14.176], [7.189, 6.269, 12.305], [0.358, 4.033, 15.669], [1.294, 2.74, 13.817], [10.382, 5.644, 13.855], [10.22, 0.08, 18.395], [2.171, 7.333, 16.038], [0.137, 2.055, 16.381], [5.019, 5.533, 12.816], [4.93, 3.951, 14.462], [6.41, 2.327, 13.911], [6.22, 10.132, 16.636], [1.909, 0.764, 15.12], [8.085, 1.138, 13.526], [5.397, 3.146, 17.968]]}, "structure_after_r2SCAN": {"cell_angstrom": [10.5, 10.5, 29.0], "elements": "O O O O Si O Si O O O O O Si O O Si Si Si O Si Si O O O Si O Si O O Si O O O Si O O O O O Si Si O O Si O O O O O Si Si O O O O O O Si Si O Si O O O Si Si O O Si O O Si O O Hf Hf O O O O O O O O O Hf Hf O Hf O Hf Hf Hf Hf O O Hf O Hf O O O O O O O O Hf Hf O Hf Hf Hf O O O Hf O O O O O O Hf O Hf O O O O O O Hf Hf O O O Hf O O O O Hf Hf Ce O O O O O O O O Ce O O Ce O O O V O Ce O Ce V Ce O O", "tags": "1011000011011110101110010000111011011111000100010111010000001110010100101121121211222112121112222122121112122222112222212112111112122121111222121111111111111111111111111", "positions_angstrom": [[5.46, 7.204, 13.931], [8.443, 6.073, 7.567], [7.27, 8.964, 15.759], [5.355, 0.921, 11.49], [9.724, 2.888, 8.048], [2.887, 0.908, 7.753], [4.263, 3.494, 6.721], [10.034, 6.24, 5.557], [0.744, 8.705, 9.913], [3.513, 2.894, 12.1], [4.219, 4.968, 6.054], [9.67, 6.514, 10.028], [3.721, 1.666, 8.879], [6.343, 3.775, 11.926], [4.449, 6.113, 10.508], [7.697, 0.242, 5.578], [1.96, 3.374, 12.388], [8.454, 5.959, 5.934], [6.468, 1.119, 15.66], [1.404, 6.208, 13.192], [9.463, 0.187, 13.05], [3.634, 6.554, 7.916], [2.22, 6.694, 5.751], [1.005, 3.006, 11.098], [1.938, 1.7, 6.666], [7.77, 4.581, 5.344], [6.352, 8.117, 5.838], [4.83, 7.526, 5.693], [7.624, 4.771, 9.701], [6.192, 0.873, 10.061], [10.049, 0.85, 11.661], [3.028, 2.708, 5.965], [8.914, 8.785, 8.66], [8.905, 5.481, 9.007], [8.655, 2.882, 6.861], [9.631, 1.944, 9.363], [7.815, 3.848, 14.602], [3.193, 0.502, 13.063], [3.081, 1.239, 10.291], [10.066, 2.266, 10.92], [7.491, 9.409, 8.221], [9.236, 10.458, 5.134], [0.541, 7.594, 7.652], [3.74, 1.284, 11.809], [6.641, 9.567, 5.106], [3.904, 3.24, 8.313], [10.012, 4.357, 8.683], [6.902, 9.967, 9.648], [6.643, 8.289, 7.42], [3.365, 6.265, 9.444], [7.479, 3.572, 10.814], [4.025, 6.416, 16.086], [7.672, 0.173, 7.212], [8.969, 9.163, 12.717], [0.144, 10.117, 7.419], [0.609, 8.67, 5.251], [5.844, 3.1, 6.55], [0.024, 8.908, 8.5], [0.727, 7.261, 6.052], [7.322, 1.73, 5.026], [0.612, 7.156, 10.435], [4.865, 9.295, 16.239], [1.826, 6.288, 9.773], [1.306, 0.767, 5.494], [0.179, 10.134, 5.789], [7.726, 5.046, 15.674], [0.671, 2.4, 7.467], [7.119, 2.181, 10.038], [3.73, 6.478, 6.318], [7.495, 7.1, 5.292], [5.188, 1.044, 8.814], [7.357, 3.101, 5.932], [8.249, 4.32, 19.081], [2.561, 2.072, 19.803], [7.748, 7.323, 23.401], [1.76, 4.015, 19.677], [6.291, 5.302, 16.415], [8.896, 2.073, 23.829], [2.187, 5.002, 12.39], [9.222, 3.824, 22.016], [3.122, 3.88, 18.067], [10.58, 9.104, 20.228], [3.646, 5.569, 23.826], [1.248, 3.82, 21.823], [1.209, 9.072, 23.781], [1.435, 0.313, 19.681], [3.929, 1.972, 18.262], [8.897, 9.071, 23.829], [6.462, 3.688, 19.614], [6.496, 3.825, 21.816], [3.987, 9.11, 18.368], [5.874, 7.356, 15.93], [1.586, 7.354, 19.703], [7.748, 3.823, 23.402], [3.652, 9.076, 23.825], [6.455, 9.074, 23.77], [5.088, 9.075, 22.296], [2.731, 0.25, 18.002], [10.339, 9.073, 22.307], [3.651, 2.073, 23.825], [8.112, 7.123, 18.494], [3.967, 3.823, 22.008], [7.834, 9.111, 20.086], [0.746, 7.202, 12.015], [5.55, 7.708, 17.991], [3.972, 7.324, 22.016], [0.415, 4.065, 18.107], [5.087, 2.075, 22.295], [7.751, 0.322, 23.402], [1.207, 2.074, 23.784], [10.339, 2.074, 22.308], [2.501, 3.822, 23.406], [6.657, 0.284, 19.72], [10.564, 2.068, 20.077], [9.22, 7.326, 22.01], [6.451, 5.574, 23.773], [2.501, 7.323, 23.406], [6.498, 7.322, 21.814], [1.25, 7.326, 21.822], [5.739, 5.554, 20.082], [3.971, 0.326, 22.009], [2.663, 5.73, 19.948], [5.345, 0.308, 18.134], [2.506, 0.322, 23.407], [2.686, 7.675, 17.829], [6.526, 7.393, 19.695], [7.852, 6.557, 15.062], [10.604, 5.601, 20.172], [5.26, 1.994, 20.136], [1.203, 5.577, 23.774], [3.645, 2.116, 16.169], [8.893, 5.576, 23.825], [5.085, 5.572, 22.298], [4.295, 4.284, 16.356], [6.455, 2.076, 23.769], [5.26, 9.065, 20.119], [2.491, 6.996, 14.024], [9.557, 5.661, 18.437], [7.778, 1.926, 19.598], [9.224, 0.323, 22.016], [1.25, 0.322, 21.826], [6.499, 0.322, 21.816], [9.265, 8.982, 18.691], [10.335, 5.576, 22.301], [9.478, 2.181, 18.245], [7.769, 10.36, 17.854], [8.947, 3.334, 11.471], [10.578, 7.466, 18.304], [0.982, 6.519, 16.165], [2.56, 4.464, 15.352], [2.066, 9.025, 15.66], [2.636, 9.108, 19.955], [9.024, 4.791, 16.599], [8.714, 7.114, 13.104], [0.115, 0.165, 14.169], [7.221, 6.268, 12.15], [0.644, 4.092, 15.606], [1.328, 2.761, 13.722], [10.521, 5.656, 13.824], [10.414, 0.169, 18.267], [2.366, 7.376, 15.965], [0.445, 2.059, 16.294], [5.105, 5.621, 12.792], [5.105, 4.0, 14.352], [6.506, 2.348, 13.818], [6.418, 10.202, 16.545], [1.972, 0.773, 15.127], [8.126, 1.085, 13.368], [5.57, 3.272, 17.845]]}, "run_times": ["melt and quench of 2 cells with the learned potential PET-MAD, 64 runs (169 atoms): 2,076 to 7,426 s each on 4 vCPUs (AMD EPYC, Intel Xeon).", "r²SCAN relaxation, 126 runs (169 atoms): 527 to 4,284 s each on 16 vCPUs (AMD EPYC, Intel Xeon).", "HSE06 single point, 4 runs (169 atoms): 1,064 to 1,341 s each on 16 vCPUs (AMD EPYC, Intel Xeon).", "r²SCAN relaxation, with no result as it passed its time limit: 21,604 s on 16 vCPUs (Intel Xeon)."]}